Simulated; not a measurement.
{"formula": "C12H18O7", "space_group": "P-1", "property": "band gap", "method": {"name": "HSE06, without phonons or spin–orbit coupling, but for the values that name the coupling", "program": "dft", "known_error": "In our tests on crystals of molecules or rare-gas atoms, HSE06's gap was 2 to 4.6 eV narrower than our G₀W₀'s and 3.8 narrower than one measured band gap, though 0.3 above one edge of absorption."}, "notes": ["Coordinates of k are in the reciprocal axes of the conventional cell."], "structure": {"cell": {"a": 7.75, "b": 9.447, "c": 9.807, "alpha": 71.11, "beta": 73, "gamma": 88.83}, "sites": [["C", "2i", 0.0059, 0.1577, 0.2008], ["C", "2i", 0.0967, 0.7262, 0.8884], ["C", "2i", 0.1128, 0.3833, 0.6085], ["C", "2i", 0.1244, 0.9521, 0.6555], ["C", "2i", 0.113, 0.0697, 0.1037], ["C", "2i", 0.1377, 0.2366, 0.2473], ["C", "2i", 0.369, 0.3708, 0.6953], ["C", "2i", 0.3768, 0.1226, 0.88], ["C", "2i", 0.3754, 0.785, 0.3622], ["C", "2i", 0.4044, 0.2126, 0.3188], ["C", "2i", 0.4055, 0.6668, 0.1598], ["C", "2i", 0.4932, 0.2612, 0.7635], ["H", "2i", -0.0043, 0.3528, 0.0098], ["H", "2i", 0.0063, 0.3015, 0.6239], ["H", "2i", 0.0517, 0.037, 0.5941], ["H", "2i", 0.0608, 0.4602, 0.6702], ["H", "2i", 0.1712, 0.6634, 0.8172], ["H", "2i", 0.1913, 0.7836, 0.9201], ["H", "2i", 0.1743, 0.4449, 0.4886], ["H", "2i", 0.1972, 0.891, 0.5821], ["H", "2i", 0.2208, 1.0092, 0.6859], ["H", "2i", 0.2853, 0.8626, 0.315], ["H", "2i", 0.2971, 0.6864, 0.4515], ["H", "2i", 0.3438, 0.2332, 0.4251], ["H", "2i", 0.3169, 0.7458, 0.1123], ["H", "2i", 0.3244, 0.566, 0.2424], ["H", "2i", 0.4672, 0.3178, 0.2314], ["H", "2i", 0.4493, 0.8414, 0.4117], ["H", "2i", 0.5029, 0.1296, 0.3294], ["H", "2i", 0.5003, 0.3656, 0.93], ["O", "2i", 0.0883, 0.9388, 0.1253], ["O", "2i", 0.1232, 0.3594, 0.2605], ["O", "2i", 0.2452, 0.2963, 0.6682], ["O", "2i", 0.2437, 0.1675, 0.9829], ["O", "2i", 0.2686, 0.149, 0.2768], ["O", "2i", 0.3814, 0.505, 0.6676], ["O", "2i", 0.3978, -0.0046, 0.8857]], "relaxed_in": "r²SCAN+rVV10", "starting_structure": "a measured one from the Crystallography Open Database"}, "values": {"band_gap_eV": 5.52, "gap_type": "direct", "valence_top_at": "zone-boundary point k = (0, 0.5, 0.5)", "conduction_bottom_at": "zone-boundary point k = (0, 0.5, 0.5)", "least_direct_gap_eV": 5.52, "band_gap_with_spin_orbit_eV": 5.52}, "ground_state": {"method": "r²SCAN+rVV10", "program": "dft", "energy_above_hull_meV_per_atom": 182, "band_gap_eV": 4.16, "magnetic_order": "none"}, "notes_on_the_results": {"notes": ["Spin–orbit coupling doesn't change the gap in r²SCAN on this structure, and so is taken not to change HSE06's.", "The remaining notes are on the crystal's structure and ground state.", "Its volume ends 8% smaller than in the measured structure from which it began. The calculation leaves out thermal and zero-point expansion."]}, "run_times": {"this_property": ["HSE06 single point with band energies (74 atoms, 12 k-points, bands at 6 k-points): 28 s on 32 vCPUs (Intel Xeon).", "r²SCAN single point, 2 runs (74 atoms): 14 s (18 k-points) and 19 s (72 k-points) on 16 vCPUs (AMD EPYC).", "r²SCAN single point with band energies, 3 runs (74 atoms, 18 k-points): from 15 s (bands at 30 k-points) to 41 s (bands at 78 k-points) on 16 vCPUs (AMD EPYC), summing to 74 s.", "r²SCAN+SOC single point with band energies (74 atoms, 18 k-points, with a search for the band edges over many further k-points): 29 s on 16 vCPUs (AMD EPYC).", "Together these used 51 vCPU-minutes.", "Of these, the runs added for a study of the band edges with spin–orbit coupling (methods run: r²SCAN, r²SCAN+SOC) used 36 vCPU-minutes.", "A calculation may also rest on runs that weren't added for it."]}}